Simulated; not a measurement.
{"formula": "Ag3RhBr2F6", "space_group": "C2/m", "property": "magnetocrystalline anisotropy and orbital moments", "method": {"name": "r²SCAN with spin–orbit coupling, by second variation with a local stand-in for r²SCAN's exchange–correlation kernel in the spins' response", "program": "dft", "known_error": "On 20 ferromagnetic metals in our tests, given their measured structures and orders, it had the measured easy direction for 15 and the anisotropy constant within a factor of two for 10, but another order can reverse its sign."}, "notes": ["These values belong to the calculated collinear order, which may well not be the real one, and another order would have others.", "The finest k-mesh has 1,536 points, with 119 empty bands and a smearing of 0.1 eV.", "An element's sites are numbered as they come in the structure.", "The remaining notes are on the crystal's structure and ground state.", "Without a U, r²SCAN can turn an insulating oxide or halide with moments into a metal.", "r²SCAN can give a metal moments that are too large, or that the real one lacks, and can choose the wrong order."], "caution": "The crystal's structure or ground state is in some doubt; see the notes after the results.", "values": {"anisotropy_constant_MJ_per_m3": null}, "structure": {"cell": {"a": 12.86, "b": 6.44, "c": 4.987, "beta": 91.95}, "sites": [["Ag", "2a", 0, 0, 0], ["Ag", "4f", 0.25, 0.25, 0.5], ["Rh", "2d", 0, 0.5, 0.5], ["Br", "4i", 0.1923, 0, 0.8658], ["F", "4i", 0.3769, 0, 0.2788], ["F", "8j", 0.0671, 0.2832, 0.2992]], "relaxed_in": "r²SCAN", "starting_structure": "a calculated one from the Alexandria database"}, "ground_state": {"method": "r²SCAN", "program": "dft", "energy_above_hull_meV_per_atom": 0, "magnetic_order": "ferromagnetic"}, "notes_on_the_results": {"notes": ["None of the figures below is given as a value, since it is an oxide or a halide that comes out as a metal, which is often false and then spoils the anisotropy.", "Spin–orbit coupling is added to the collinear state by second variation. In r²SCAN the spin moments within atomic spheres are Ag1 0.11, Ag2 0.12, Rh 0.48, Br 0.10, F1 0.08, F2 0.05 μB. The net spin moment gives μ₀M = 0.09 T.", "The easiest direction comes out as [0.48 0 1]. Spins along b cost 0.52 meV per magnetic atom more, and along [−0.31 0 1], the hardest, 0.56. The barrier between the first two is K = 0.41 MJ/m³, to within about 0.43 from the k-points and their smearing.", "Orbital moments within atomic spheres, in second variation, with the spins along [0.48 0 1] and then along b, and positive where parallel to the atom's spin: Ag1 0.018 and 0.020; Ag2 0.012 and 0.019; Rh 0.121 and 0.045; Br 0.008 and 0.001; F1 0.010 and 0.003; F2 0.000 and 0.005 μB.", "The remaining notes are on the crystal's structure and ground state.", "The ground state leaves out spin–orbit coupling, which is strong on Rh, and can change or remove the moments, and with them the order and any gap."]}, "run_times": {"this_property": ["r²SCAN single point with force-theorem magnetic anisotropy, 2 runs (12 atoms, 192 k-points, spin-polarised): 90 s and 11 min (1,536-point k-mesh for the non-self-consistent bands) on 16 vCPUs (Intel Xeon).", "pymatgen, Ewald sums of magnetic dipoles: 1 s on 4 vCPUs (AMD EPYC).", "Together these used 3.3 vCPU-hours."]}}